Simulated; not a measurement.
{"formula": "Na4LiOsO6", "space_group": "C2/m", "property": "orbital make-up of the electronic states", "method": {"name": "r²SCAN, with Löwdin's projections of the states", "program": "our DFT code", "known_error": "In our tests on 61 crystals, our DFT code and VASP agreed within 0.05 eV on a centre and 1 point on a share nine times in ten, but another choice of orbitals often changes a share by 10 to 60% of itself, and typically moves a centre by 0.1 eV, or by 0.3 for an early metal's d and 0.7 for a metal's p."}, "notes": ["Our DFT code projects the states on free atoms' orbitals, made orthogonal by Löwdin's method, and our own script averages over energy, so counts and shares are approximate.", "A shell's centre is the mean energy of the middle 80% of its filled states, over all its element's atoms, and its marks are the means around their 10% and 90% points. Its count includes its share of the bonds, so a formally empty shell has one too.", "What a shell has below the lowest energy that is counted, as in the 2s bands of N, O and F, is left out, so its count can be short.", "Energies are from the valence-band top, and states are counted down to −12 eV. A shell may have gaps between its marks, so its centre is a mean and needn't be a level. Weight in a distant band can pull a mark far out, and the centre too.", "The shares of the highest filled and the lowest empty state are means over any states that are degenerate with them. Those within 0.3 eV can differ, since a flatter band nearby can outweigh that state.", "The rest of the states lies in shells that aren't named, such as most elements' outer s, or in no orbital, as between the atoms. Most metals' empty p shells aren't projected on, so their neighbours' counts and shares take in part of that weight.", "These states are calculated without spin–orbit coupling, which would split Os 5d.", "The remaining notes are on the crystal's structure and ground state.", "The magnetic orders were compared without spin–orbit coupling, which is strong on Os, and can change which is lowest.", "r²SCAN can choose the wrong magnetic order, or give one to a crystal that really has none."], "caution": "The crystal's structure or ground state is in some doubt; see the notes after the results.", "values": {"filled_shells": {"Os 5d": {"electrons_per_atom": 4.8, "centre_eV": -6.21, "lower_mark_eV": -6.8, "upper_mark_eV": -2.8}, "O 2p": {"electrons_per_atom": 5.0, "centre_eV": -3.17, "lower_mark_eV": -6.3, "upper_mark_eV": -1.6}}, "shares_within_0.3_eV_of_the_valence_band_top_percent": {"O 2p": 51, "Os 5d": 43, "the rest": 6}, "shares_within_0.3_eV_of_the_conduction_band_bottom_percent": {"O 2p": 48, "Os 5d": 46, "the rest": 6}, "shares_of_the_highest_filled_state_percent": {"O 2p": 54, "Os 5d": 41, "the rest": 5}, "shares_of_the_lowest_empty_state_percent": {"Os 5d": 47, "O 2p": 46, "the rest": 7}}, "structure": {"cell": {"a": 5.603, "b": 9.629, "c": 5.528, "beta": 114.81}, "sites": [["Na", "4g", 0, 0.3201, 0], ["Na", "4h", 0, 0.1689, 0.5], ["Li", "2a", 0, 0, 0], ["Os", "2d", 0, 0.5, 0.5], ["O", "4i", 0.3072, 0, 0.6993], ["O", "8j", 0.2318, 0.362, 0.7339]], "relaxed_in": "r²SCAN", "starting_structure": "a calculated one, made by putting other elements into a structure from the Materials Project or the Crystallography Open Database and relaxing it with the learned potential PET-OMat"}, "ground_state": {"method": "r²SCAN", "program": "our DFT code", "energy_above_hull_meV_per_atom": 7, "magnetic_order": "antiferromagnetic"}, "notes_on_the_results": {"notes": ["The remaining notes are on the crystal's structure and ground state.", "Without a U, the gap in r²SCAN of a compound with moments on an open d shell can be several times too narrow."]}, "run_times": {"this_property": ["Our DFT code, r²SCAN single point with density of states (24 atoms, 108 k-points, 864-point k-mesh for the density of states, spin-polarised): 1.7 min on 16 vCPUs (Intel Xeon)."]}}